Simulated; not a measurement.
{"formula": "Mg3Al2", "space_group": "P4_132", "property": "electric field gradients and quadrupole couplings", "method": {"name": "r²SCAN", "program": "dft", "known_error": "In our tests on 74 crystals, 83 quadrupole couplings of various elements lay typically 10% from the measured ones, and within 25% four times in five, though small ones can be far off."}, "notes": ["The gradients are for atoms at rest. Vzz is the tensor's principal value of largest size. A coupling is the size of eQVzz/h, for the isotope's tabulated quadrupole moment Q (Stone, IAEA, INDC(NDS)-0833, 2021)."], "caution": "Some of these results are doubtful; see the notes after them.", "structure": {"cell": {"a": 7.334}, "sites": [["Mg", "12d", 0.125, 0.2042, 0.4542], ["Al", "8c", 0.068, 0.068, 0.068]], "relaxed_in": "r²SCAN", "starting_structure": "a calculated one from the Open Quantum Materials Database"}, "values": {"sites": {"Mg": {"Vzz_1e21_V_per_m2": 0.57, "asymmetry": 0.24, "isotope": "25Mg", "quadrupole_coupling_size_MHz": 2.74, "highest_NQR_line_MHz": 0.813}, "Al": {"Vzz_1e21_V_per_m2": 0.16, "asymmetry": 0.0, "Vzz_axis": "along ⟨111⟩", "isotope": "27Al", "quadrupole_coupling_size_MHz": 0.573, "highest_NQR_line_MHz": 0.172}}}, "ground_state": {"method": "r²SCAN", "program": "dft", "energy_above_hull_meV_per_atom": 0, "magnetic_order": "none"}, "notes_on_the_results": {"notes": ["At Al, a coarser mesh of k-points changes the gradient by 8%.", "Among the atoms of Al, Vzz lies along 4 different directions.", "By Löwdin's projections, Al's p orbital along the axis of Vzz holds 1.16 electrons, and the two across it 0.93 each on average. These counts move charge from anions to cations, so they compare only between sites with like neighbours, and to about 0.03 electron. In our tests such counts followed large changes of a gradient, but not always those of about 10%.", "At Mg, a coarser mesh of k-points may change the gradient by up to a quarter, or by 0.04 × 10²¹ V/m² where it is small."]}, "run_times": {"this_property": ["r²SCAN single point with electric field gradients (20 atoms, 500 k-points): 9 s on 16 vCPUs (AMD EPYC).", "r²SCAN single point with electric field gradients (20 atoms, 256 k-points): 17 s on 4 vCPUs (AMD EPYC).", "r²SCAN single point (20 atoms, 256 k-points): 25 s on 4 vCPUs (AMD EPYC).", "Together these used 5.2 vCPU-minutes."]}}